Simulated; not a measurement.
{"formula": "ZnBeTe2", "space_group": "Pmn2_1", "property": "point defect", "of": {"defect": "interstitial Te"}, "method": {"name": "HSE06 supercell at one k-point, with the atoms held where r²SCAN+rVV10 left them after a search in PBEsol, and corrected for its size", "program": "VASP 6.6.1, with our DFT code for the band gap and the permittivities, and pydefect 0.10.1 for the correction"}, "notes": ["Charges from +2 to −2 were calculated, in a supercell of 48 atoms whose images lie 9.9 Å apart. There, at one mean-value k-point, away from Γ, VASP relaxed 17 defect structures with PBEsol, and then, with r²SCAN+rVV10, the best at each charge that the defect held. A relaxation stops, often at its first step in the second functional, once it is predicted to gain under 4 meV more in the first or 8 meV in the second, and that gain is counted. One that runs out of steps may have up to 50 meV left. The size correction (after Kumagai and Oba) uses a static permittivity of 9.0 to 9.3 by axis.", "Only its likeliest places were calculated, so a lower one may have been missed. Only the nearest neighbours are listed, so longer bonds may be left out.", "The remaining notes are on the crystal's structure and ground state.", "The gap in r²SCAN+rVV10 is typically 20 to 30% too narrow, by our tests.", "With spin–orbit coupling a gap in r²SCAN+rVV10 is usually too narrow, so it needn't be nearer the real one than the gap without."], "caution": "Some of these results are doubtful; see the notes after them.", "values": {"host_band_gap_eV": 2.57, "stable_charges": [0, -2], "further_charges_may_be_stable": true, "transition_levels": [{"charges": "0/-2", "above_valence_band_eV": 2.11, "below_conduction_band_eV": 0.46}]}, "structure": {"cell": {"a": 4.121, "b": 7.19, "c": 6.796}, "sites": [["Zn", "2a", 0, 0.0901, 0], ["Be", "2a", 0, 0.4222, 0.4972], ["Te", "2a", 0, 0.1013, 0.3837], ["Te", "2a", 0, 0.4316, 0.8623]], "relaxed_in": "r²SCAN+rVV10", "starting_structure": "a calculated one from the Alexandria database"}, "ground_state": {"method": "r²SCAN+rVV10", "program": "our DFT code", "energy_above_hull_meV_per_atom": 24, "magnetic_order": "none"}, "notes_on_the_results": {"notes": ["VASP then ran HSE06 on six of the defect's structures and on the perfect cell, with the atoms held. Those are the states that were stable in r²SCAN or might become so, and the hybrid hasn't tested any other charge. The valence-band top is the perfect cell's highest level, moved by r²SCAN's step from its k-point to the true top, and the gap of 2.6 eV is HSE06's by our DFT code. These values leave out spin–orbit coupling, which narrows the ground state's gap by 0.25 eV.", "As the Fermi level rises through the gap, the defect's charge goes from 0 to −2. (0/−2) lies 2.11 eV above the valence-band top and 0.46 eV below the conduction-band bottom. It takes more than one electron at once, but there the charge −1 lies 0.04 eV higher, so near that a negative U isn't shown. No positive state was found to be stable in the gap (though the crossing (+1/0) lies only 0.21 eV inside the valence band).", "Counting from the valence-band top, the study from r²SCAN+rVV10's energies, in the same gap, has (0/−1) at 2.00 eV; (−1/−2) at 2.05 eV.", "At a charge of −2, it has 1 Be at 2.36 Å and 2 Zn at 2.51 Å, and 3 Te atoms have moved 0.7 Å away from it. At a charge of 0, it has 2 Be at 2.38 Å and 1 Te at 2.66 Å, and one Te atom has moved 1.5 Å away from it.", "HSE06 often makes so wide a gap too narrow, by a few tenths of an eV or, in the widest, by over 2 eV, so levels may lie further from one edge or both than is given, and one just inside the true gap may be missed."], "on_the_method": {"known_error": "This sort of defect wasn't checked systematically, but donors' levels deeper than 0.1 eV were 0.3 eV from measured ones on average, and anion vacancies' 0.5 eV."}}, "run_times": {"this_property": ["Our DFT code, r²SCAN single point, 2 runs (8 atoms): 4 s (54 k-points) and 10 s (180 k-points) on 4 vCPUs (AMD EPYC).", "Our DFT code, r²SCAN single point with band energies, 4 runs (8 atoms, 54 k-points): from 6 s (bands at 7 k-points) to 14 s (bands at 78 k-points) on 4 vCPUs (AMD EPYC), summing to 34 s.", "Our DFT code, HSE06 single point with band energies (8 atoms, 54 k-points, bands at 3 k-points): 48 s on 16 vCPUs (AMD EPYC).", "Our DFT code, r²SCAN single point with band energies (8 atoms, 108 k-points, bands at 4 k-points): 16 s on 4 vCPUs (AMD EPYC).", "Our DFT code, r²SCAN DFPT Γ-point phonons, permittivity and Born charges with their ground state (8 atoms, 72 k-points, further k-points of its own for the field's response): 38 s on 16 vCPUs (AMD EPYC).", "pydefect, finite-size charge corrections, 29 runs: 2 to 3 s each on 4 vCPUs, summing to 63 s.", "Its runs, timed or not, include those on the perfect crystal, and the semilocal search for the defect's structures."]}}